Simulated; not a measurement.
{"material": "amorphous Y₀.₆B₀.₄O₁.₂₉N₀.₁₄ on 4H-SiC", "family": "amorphous insulators on GaN and silicon carbide", "design": {"channel": "4H-SiC", "host": "Y", "guest": "B", "share": 0.4, "nitrogen": 0.1}, "what": "one cell of amorphous Y₀.₆B₀.₄O₁.₂₉N₀.₁₄", "formula": "Y27B18N7O57", "method": "Quenched from the melt with the learned potential PET-MAD, which also gave the vibrations, and relaxed with its cell in r²SCAN (our DFT code). The gap with vibrations is from one snapshot, so its difference from the gap at rest is noisy. A gap is at Γ. It passes over one filled level for every 20 anions, and up to as many empty ones that are spread over fewer than ten atoms. The optical permittivity is from r²SCAN in VASP.", "check_against_measurements": {"summary": "Barriers for holes were compared with 18 photoemission values from three groups, mostly of simple oxides on GaN. A change of insulator within one group's values was 0.63 eV off, against 1.03 eV for predicting no change, but among the metal oxides alone it was hardly better than predicting no change. Barriers for electrons failed the same check (1.6 eV off, no better than no change), and oxynitrides, the interface's own dipole and the other properties are unchecked.", "properties": {"barrier for holes": {"bar": "missed, with an error in a change of 0.63 eV, where 0.5 was allowed and predicting no change gives 1.03", "least_change_taken_as_resolved": "0.65 eV"}}, "failed": {"barrier for electrons": "an error in a change of 1.63 eV, against a bar of 0.50 and 1.60 for predicting no change"}}, "known_limit": "Against 12 measured cases on GaN and SiC, ten of this method's conduction edges were within about 0.8 eV, as often high as low. MgO's was about 3 eV too low, and that of an oxide of Al and Ti 1.5 eV too high. So a change in the barrier for electrons between insulators was no better than predicting none.", "caveats": ["By our own rule, a cell is partly crystallised if its cations' strongest Bragg peak is over half a perfect crystal's. Glassy ones have 0.15 to 0.4 of it, and some lie between.", "The hybrid's gaps of these glasses can miss those of real films by about 2 eV either way. Silica's is 9.9 eV against a measured 8.9 (Afanas'ev and Stesmans, 2000), and MgO's barriers on GaN are 2.3 eV for holes and 0.1 for electrons, against a measured 1.2 and 2.8 (Supardan and colleagues, 2019)."], "quench_ps": 15.0, "partly_crystallised": false, "density_g_cm3": 4.146, "optical_permittivity_zz": 3.403, "gap_ev": {"r2scan": 4.231, "hse06": 5.152, "dielectric_dependent_pbe0": 6.27, "dielectric_dependent_pbe0_with_vibrations": 6.162}, "cations": {"B": {"anions_around": 2.944, "median_bond_angstrom": 1.384}, "Y": {"anions_around": 6.556, "median_bond_angstrom": 2.317}}, "largest_force_left_ev_angstrom": 0.053, "structure_from_learned_potential": {"lattice_angstrom": [[11.312, 0.0, 0.0], [0.0, 11.312, 0.0], [0.0, 0.0, 11.312]], "sites_fractional": [["Y", 0.5221, 0.1743, 0.955], ["O", 0.3894, 0.4654, 0.7678], ["N", 0.9868, 0.0387, 0.6711], ["Y", 0.2522, 0.8865, 0.5208], ["B", 0.5031, 0.6051, 0.4711], ["Y", 0.0198, 0.8149, 0.9355], ["O", 0.7153, 0.9704, 0.6882], ["Y", 0.7592, 0.6744, 0.4098], ["B", 0.6182, 0.0084, 0.7552], ["O", 0.285, 0.173, 0.4419], ["B", 0.4715, 0.3791, 0.745], ["N", 0.5555, 0.635, 0.9491], ["Y", 0.2825, 0.7395, 0.0545], ["B", 0.8064, 0.8185, 0.0915], ["B", 0.2127, 0.8934, 0.2288], ["B", 0.9786, 0.1159, 0.0194], ["Y", 0.7335, 0.6915, 0.8584], ["Y", 0.6379, 0.6233, 0.128], ["B", 0.3802, 0.2305, 0.128], ["O", 0.4864, 0.3282, 0.6371], ["O", 0.7667, 0.2419, 0.7344], ["O", 0.1207, 0.8812, 0.1465], ["O", 0.0781, 0.4524, 0.0616], ["Y", 0.1377, 0.3133, 0.1936], ["O", 0.5284, 0.4697, 0.145], ["O", 0.0983, 0.5574, 0.7504], ["B", 0.4266, 0.6917, 0.2751], ["O", 0.3763, 0.0543, 0.9293], ["O", 0.2494, 0.4126, 0.3176], ["O", 0.1295, 0.2071, 0.6658], ["N", 0.8631, 0.1649, 0.0056], ["O", 0.0075, 0.84, 0.7426], ["O", 0.0126, 0.0241, 0.942], ["O", 0.3113, 0.6738, 0.271], ["Y", 0.8397, 0.0808, 0.8224], ["O", 0.9498, 0.3559, 0.2411], ["O", 0.7396, 0.1138, 0.4558], ["O", 0.0663, 0.1571, 0.0912], ["O", 0.096, 0.6598, 0.0314], ["B", 0.4956, 0.709, 0.8694], ["O", 0.7631, 0.7032, 0.6516], ["Y", 0.2872, 0.6076, 0.6684], ["N", 0.3264, 0.9182, 0.179], ["Y", 0.8407, 0.9617, 0.5331], ["Y", 0.4252, 0.0966, 0.3294], ["Y", 0.6292, 0.3467, 0.2477], ["O", 0.9432, 0.4337, 0.8139], ["Y", 0.3553, 0.9062, 0.8012], ["O", 0.6894, 0.2848, 0.0357], ["B", 0.7753, 0.2088, 0.0819], ["O", 0.3708, 0.7861, 0.6339], ["O", 0.2115, 0.8694, 0.9333], ["B", 0.1451, 0.5474, 0.0382], ["O", 0.5556, 0.7836, 0.7926], ["O", 0.6865, 0.5245, 0.7276], ["Y", 0.9901, 0.8293, 0.296], ["O", 0.7805, 0.5459, 0.0076], ["O", 0.2662, 0.544, 0.0324], ["O", 0.1792, 0.8847, 0.3428], ["O", 0.0209, 0.6343, 0.2873], ["N", 0.8196, 0.8366, 0.9769], ["O", 0.538, 0.3413, 0.845], ["B", 0.0624, 0.9426, 0.7075], ["O", 0.9317, 0.6463, 0.8351], ["O", 0.9046, 0.0004, 0.341], ["O", 0.5094, 0.0064, 0.7041], ["O", 0.8811, 0.5318, 0.5132], ["O", 0.1197, 0.0655, 0.5089], ["Y", 0.4325, 0.4718, 0.9721], ["Y", 0.8998, 0.2078, 0.3513], ["Y", 0.2158, 0.0385, 0.0339], ["Y", 0.6582, 0.2508, 0.5649], ["O", 0.3706, 0.7151, 0.8704], ["O", 0.6896, 0.8646, 0.4377], ["B", 0.1681, 0.148, 0.4296], ["Y", 0.1798, 0.5768, 0.3847], ["O", 0.5138, 0.6543, 0.352], ["B", 0.8545, 0.4159, 0.4873], ["O", 0.7441, 0.5362, 0.2646], ["B", 0.9917, 0.5443, 0.8133], ["O", 0.9181, 0.7898, 0.4735], ["O", 0.9354, 0.3277, 0.5137], ["O", 0.5363, 0.9644, 0.2108], ["B", 0.4476, 0.8877, 0.1931], ["Y", 0.5515, 0.8502, 0.5793], ["O", 0.0959, 0.195, 0.3496], ["B", 0.0805, 0.1103, 0.6204], ["O", 0.1999, 0.4565, 0.557], ["N", 0.6047, 0.6253, 0.5395], ["Y", 0.7187, 0.9805, 0.284], ["O", 0.4952, 0.2038, 0.1592], ["O", 0.4266, 0.9467, 0.4554], ["O", 0.6434, 0.0519, 0.8652], ["O", 0.1847, 0.9461, 0.7001], ["Y", 0.3526, 0.3567, 0.4749], ["O", 0.477, 0.7629, 0.1813], ["O", 0.2915, 0.173, 0.187], ["O", 0.1576, 0.7038, 0.5417], ["Y", 0.752, 0.3905, 0.8649], ["Y", 0.916, 0.5238, 0.1616], ["B", 0.6813, 0.6089, 0.6405], ["O", 0.7567, 0.1793, 0.2031], ["O", 0.359, 0.2929, 0.028], ["O", 0.7489, 0.3729, 0.4409], ["Y", 0.9746, 0.6853, 0.6238], ["O", 0.5186, 0.2633, 0.3959], ["N", 0.7926, 0.7949, 0.2078], ["O", 0.397, 0.557, 0.4987], ["Y", 0.058, 0.3762, 0.6541]]}, "structure_after_r2scan": {"lattice_angstrom": [[11.23, -0.087, -0.23], [-0.087, 11.371, -0.09], [-0.23, -0.09, 11.314]], "sites_fractional": [["Y", 0.5274, 0.174, 0.9562], ["O", 0.3941, 0.4632, 0.7627], ["N", 0.9902, 0.0427, 0.6684], ["Y", 0.2494, 0.8896, 0.5159], ["B", 0.5026, 0.6028, 0.472], ["Y", 0.0239, 0.8181, 0.9441], ["O", 0.7117, 0.9728, 0.6848], ["Y", 0.7581, 0.6712, 0.4139], ["B", 0.6176, 0.0103, 0.7537], ["O", 0.2862, 0.1751, 0.4425], ["B", 0.4762, 0.3777, 0.743], ["N", 0.5371, 0.6477, 0.9604], ["Y", 0.3041, 0.7322, 0.0422], ["B", 0.8025, 0.8154, 0.0954], ["B", 0.2017, 0.8885, 0.2216], ["B", 0.9833, 0.1185, 0.0141], ["Y", 0.7324, 0.6885, 0.8655], ["Y", 0.6326, 0.6251, 0.1328], ["B", 0.3844, 0.2312, 0.1252], ["O", 0.4918, 0.3264, 0.6358], ["O", 0.7703, 0.243, 0.732], ["O", 0.1024, 0.8971, 0.1443], ["O", 0.0779, 0.462, 0.0736], ["Y", 0.1354, 0.3144, 0.195], ["O", 0.5273, 0.4666, 0.142], ["O", 0.099, 0.5629, 0.7539], ["B", 0.4237, 0.6895, 0.2768], ["O", 0.3828, 0.0497, 0.933], ["O", 0.2456, 0.4158, 0.3222], ["O", 0.1354, 0.2107, 0.6647], ["N", 0.8658, 0.1637, 0.0044], ["O", 0.0017, 0.847, 0.7478], ["O", 0.0138, 0.0267, 0.9361], ["O", 0.3093, 0.665, 0.264], ["Y", 0.8432, 0.0828, 0.8178], ["O", 0.9445, 0.3502, 0.2381], ["O", 0.7336, 0.1101, 0.4511], ["O", 0.0767, 0.1644, 0.0802], ["O", 0.1102, 0.6672, 0.0398], ["B", 0.4893, 0.7097, 0.8635], ["O", 0.7674, 0.6998, 0.6588], ["Y", 0.2901, 0.613, 0.6686], ["N", 0.3168, 0.9133, 0.1773], ["Y", 0.8399, 0.9586, 0.5324], ["Y", 0.4275, 0.1043, 0.3316], ["Y", 0.6328, 0.3485, 0.247], ["O", 0.9471, 0.4361, 0.8178], ["Y", 0.3533, 0.9079, 0.798], ["O", 0.6978, 0.2882, 0.0385], ["B", 0.7806, 0.2067, 0.0818], ["O", 0.3715, 0.7912, 0.6256], ["O", 0.218, 0.8672, 0.9359], ["B", 0.1483, 0.5522, 0.0427], ["O", 0.5575, 0.7771, 0.7905], ["O", 0.6857, 0.5251, 0.7346], ["Y", 0.9837, 0.8269, 0.296], ["O", 0.7711, 0.547, 0.0074], ["O", 0.2667, 0.5389, 0.0197], ["O", 0.1779, 0.8632, 0.3362], ["O", 0.0119, 0.6334, 0.2899], ["N", 0.8232, 0.8345, 0.9835], ["O", 0.5416, 0.3394, 0.8457], ["B", 0.0602, 0.9452, 0.7082], ["O", 0.9359, 0.6476, 0.8445], ["O", 0.9019, 0.9968, 0.3464], ["O", 0.5055, 0.0041, 0.7044], ["O", 0.8847, 0.5282, 0.5194], ["O", 0.1206, 0.0671, 0.5072], ["Y", 0.4314, 0.465, 0.9682], ["Y", 0.899, 0.203, 0.3511], ["Y", 0.2201, 0.0392, 0.0335], ["Y", 0.6592, 0.2509, 0.5586], ["O", 0.3628, 0.7123, 0.848], ["O", 0.6865, 0.8596, 0.4369], ["B", 0.1683, 0.1483, 0.4283], ["Y", 0.1778, 0.5807, 0.3857], ["O", 0.5127, 0.6514, 0.3544], ["B", 0.8594, 0.4134, 0.4879], ["O", 0.7419, 0.5329, 0.2663], ["B", 0.9947, 0.5475, 0.8178], ["O", 0.9174, 0.7886, 0.4764], ["O", 0.9409, 0.326, 0.5131], ["O", 0.5268, 0.9701, 0.2131], ["B", 0.4388, 0.8892, 0.1989], ["Y", 0.5486, 0.8532, 0.5754], ["O", 0.095, 0.1908, 0.3445], ["B", 0.0843, 0.1129, 0.6189], ["O", 0.1983, 0.4588, 0.559], ["N", 0.6087, 0.6175, 0.5398], ["Y", 0.7135, 0.9763, 0.2831], ["O", 0.5009, 0.2061, 0.158], ["O", 0.424, 0.951, 0.4515], ["O", 0.6478, 0.0555, 0.8635], ["O", 0.1831, 0.9434, 0.6975], ["Y", 0.3501, 0.3609, 0.4794], ["O", 0.4745, 0.7666, 0.191], ["O", 0.2965, 0.1789, 0.1877], ["O", 0.1551, 0.7044, 0.5445], ["Y", 0.7557, 0.3878, 0.8659], ["Y", 0.9101, 0.5191, 0.1646], ["B", 0.6838, 0.6065, 0.6449], ["O", 0.7588, 0.17, 0.1985], ["O", 0.3609, 0.2868, 0.0217], ["O", 0.7529, 0.3689, 0.4367], ["Y", 0.9766, 0.6879, 0.6303], ["O", 0.5188, 0.271, 0.3966], ["N", 0.7818, 0.7913, 0.2096], ["O", 0.3938, 0.5615, 0.4998], ["Y", 0.0624, 0.3793, 0.6594]]}, "run_times": ["r²SCAN and HSE06 on the channel's crystal in our DFT code (8 atoms): 8 s on 16 vCPUs (Intel Xeon).", "melt, quench and vibrations of the glass with PET-MAD, 6 runs (109 atoms): 1,598 to 2,166 s each on 4 vCPUs (AMD EPYC).", "r²SCAN relaxation of the glass in our DFT code, 6 runs (109 atoms): 165 to 963 s each on 16 vCPUs (AMD EPYC, Intel Xeon).", "levels of the glass in our DFT code, once with HSE06 and twice with dielectric-dependent PBE0, 6 runs (109 atoms): 217 to 630 s each on 16 vCPUs (AMD EPYC, Intel Xeon).", "melt and quench of the insulator on the channel with PET-MAD, 10 runs (284 atoms): 657 to 2,037 s each on 16 vCPUs (AMD EPYC, Intel Xeon).", "r²SCAN relaxation of the stack in our DFT code, 10 runs (380 atoms): 227 to 508 s each on 16 vCPUs (AMD EPYC, Intel Xeon)."]}